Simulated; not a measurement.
{"formula": "UMn2", "space_group": "Fd-3m", "property": "relaxed structure and formation energy", "method": {"name": "r²SCAN", "program": "dft", "known_error": "On compounds of Pa to Cm in our tests, with or without rVV10, it missed over 50 measured formation enthalpies by 0.07 to 0.08 eV per atom and 147 volumes by 2.2% on average. Its competing phases and elements may have used any of our builds. Put on one zero, their energies agreed within 0.13 meV per atom in nine of ten, but about one magnetic run in fifty ended in another state."}, "notes": ["A learned potential took the relaxation's first steps, and DFT finished it. No distortion of lower symmetry was looked for, except any that an order of spins or orbitals brings, so the crystal may be unstable against one.", "The values with spin–orbit coupling rest on a further run, with no atom moved and the spins started along c. All the others leave it out. With Pa to Cm we haven't tested the coupling's effect on the formation energy against measurement, and it can differ much between functionals and between programs.", "The hull is built from a list of measured and predicted phases of these elements, in the same method. Most of those were relaxed by a learned potential and then loosely by DFT, which in a few left the potential's cell as it was.", "In our tests the cohesive energies of 22 transition metals missed by 0.4 eV per atom on average, and a compound carries its elements' errors in proportion.", "In our tests the cohesive energies of Th to Cm missed by up to 1 eV per atom.", "The states at the Fermi level are averaged over about 0.1 eV.", "A partly filled 5f shell has several states in r²SCAN, and a calculation can end in one that is up to 0.1 eV per atom above the lowest, with another gap and another ranking of the magnetic orders. In our tests, r²SCAN's volumes for metals with moments on uranium ran from 4% too small to 7% too large.", "The moments on uranium are the spins alone, without the orbital moment, which opposes the spin and is usually as large or larger. The real moments on uranium, and their order, may be quite different, and in many such metals they vanish.", "Uranium has no stable isotope, so this crystal is radioactive.", "DFT can miss strong correlation in the 5f bands of uranium, so the real states at the Fermi level may be quite different.", "r²SCAN can give a metal moments that are too large, or that the real one lacks, and can choose the wrong order.", "r²SCAN's large moments on Mn made several metals' volumes over 5% too large in our tests."], "caution": "Some of these results are doubtful; see the notes after them.", "structure": {"origin_choice": 2, "cell": {"a": 7.313}, "sites": [["U", "8a", 0.125, 0.125, 0.125], ["Mn", "16d", 0.5, 0.5, 0.5]], "relaxed_in": "r²SCAN", "before_relaxation": {"source": "a measured one from the Crystallography Open Database", "space_group": "Fd-3m", "origin_choice": 2, "cell": {"a": 7.163}, "sites": [["U", "8a", 0.125, 0.125, 0.125], ["Mn", "16d", 0.5, 0.5, 0.5]]}}, "values": {"formation_energy_eV_per_atom": 0.047, "energy_above_hull_meV_per_atom": 121, "cohesive_energy_eV_per_atom": 3.93, "band_gap_eV": 0.0, "states_at_fermi_level_per_eV_per_atom": 1.01, "unenhanced_sommerfeld_coefficient_mJ_per_K2_per_mol_of_atoms": 2.39, "density_g_per_cm3": 11.81, "volume_Å3_per_atom": 16.3, "magnetic_order": "ferrimagnetic", "kind_of_order_is_decided_in_this_method": true, "net_moment_μB_per_formula_unit": 2.9, "formation_energy_with_spin_orbit_eV_per_atom": 0.018, "band_gap_with_spin_orbit_eV": 0.0, "states_at_fermi_level_with_spin_orbit_per_eV_per_atom": 1.1, "dimensions_of_bonding": 3, "is_polar": false, "nearest_neighbours_Å": {"Mn–Mn": 2.59, "U–Mn": 3.03}, "neighbours": {"U": "12 Mn at 3.03 Å and 4 U at 3.17 Å", "Mn": "6 Mn at 2.59 Å and 6 U at 3.03 Å [icosahedron]"}, "lowest_mixture_of_other_formulas": [{"formula": "UMn", "space_group": "Fd-3m", "share_of_atoms": 0.667, "formation_energy_eV_per_atom": -0.112, "structure_is_from": "Alexandria"}, {"formula": "Mn", "share_of_atoms": 0.333}], "energy_above_that_mixture_meV_per_atom": 121}, "measured": ["Measured at an unlisted temperature: a = 7.163 Å (Marpoe and Lander, Solid State Communications 26, 599, 1978; COD 1538764). The relaxed volume is 6.4% larger.", "Measured: band gap 0 eV (MgCu2 type, metallic, no gap).", "Measured: density 12.57 g/cm³ (C15).", "Measured: volume 15.31 Å³/atom (diffraction).", "Measured: volume 15.23 Å³/atom (diffraction)."], "notes_on_the_results": {"notes": ["Its volume ends 6% larger than in the measured structure from which it began, which is beyond the usual error.", "The formation energy is relative to α-U and antiferromagnetic δ-Mn (lower in r²SCAN than its usual form).", "Another structure of this formula, one built by analogy in space group P6_3/mmc, lies 17 meV per atom above the crystal.", "The relaxed crystal is itself among the listed phases, one from the Materials Project, and the Materials Project or the COD lists a sample in its space group."]}, "run_times": {"relaxation_and_ground_state": ["The learned potential PET-OMat, first guess at the structure, which DFT may not use (6 atoms): 10 s on 4 vCPUs (AMD EPYC).", "r²SCAN single point (6 atoms, 5×5×5 k-mesh, spin-polarised): 12 s on 4 vCPUs (AMD EPYC).", "r²SCAN relaxation (6 atoms, 432 k-points, spin-polarised, 9 steps): 1.9 min on 4 vCPUs (AMD EPYC).", "r²SCAN relaxation (6 atoms, 7×7×7 k-mesh, spin-polarised, 9 steps): 60 s on 16 vCPUs (AMD EPYC).", "r²SCAN single point, 11 runs (spin-polarised): from 7 s (6 atoms, 432 k-points, light settings) to 26 s (6 atoms, 10×10×10 k-mesh) on 4 vCPUs (AMD EPYC), summing to 2.9 min.", "r²SCAN single point, 2 runs (12 atoms, 216 k-points, spin-polarised, light settings): 12 to 20 s each on 16 vCPUs (AMD EPYC).", "r²SCAN single point with band energies (6 atoms, 1,024 k-points, bands at 96 k-points, spin-polarised): 20 s on 4 vCPUs (AMD EPYC).", "r²SCAN single point with density of states (6 atoms, 6×6×6 k-mesh, 12×12×12 k-mesh for the density of states, spin-polarised): 16 s on 4 vCPUs (AMD EPYC).", "r²SCAN+SOC single point with density of states (6 atoms, 6×6×6 k-mesh, 12×12×12 k-mesh for the density of states): 19 s on 16 vCPUs (AMD EPYC).", "Together these used 52 vCPU-minutes."]}}